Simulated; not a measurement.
{"formula": "Gd2Pd2O5", "space_group": "P4_2/m", "property": "electric field gradients and quadrupole couplings", "method": {"name": "r²SCAN", "program": "dft", "known_error": "In our tests on 74 crystals, none a known magnet or with a U, 83 quadrupole couplings lay typically 10% from the measured ones, but small ones can be far off, and in four salts with nearly degenerate d orbitals Fe's Mössbauer splittings were mostly 1.6 to 3 times too large."}, "notes": ["The gradients are for atoms at rest. Vzz is the tensor's principal value of largest size. A coupling is the size of eQVzz/h, for the isotope's tabulated quadrupole moment Q (Stone, IAEA, INDC(NDS)-0833, 2021). A site's number counts its element's sites in the structure's order.", "Spin–orbit coupling is left out, which can move the gradients at and beside Gd. In our tests it moved some heavy elements' by next to nothing, and Bi's in Bi₂Se₃ by over half.", "The gradient at Gd is less sure than the known error says: in our tests on three metals, Gd's was 0.4 to 1.6 times the measured one.", "The gradients are those of the magnetic state, whose order, uneven filling of the orbitals or slight distortion can give a site a gradient or an asymmetry that the structure's symmetry forbids. Where it makes a site's atoms differ, the largest is given. An NQR line leaves out the hyperfine field of that order, which would split it.", "The remaining notes are on the crystal's structure and ground state.", "The gap in r²SCAN is typically 20 to 30% too narrow, by our tests.", "r²SCAN can choose the wrong magnetic order, or give one to a crystal that really has none."], "caution": "Some of these results are doubtful; see the notes after them.", "values": {"sites": {"Gd": {"Vzz_1e21_V_per_m2": 4.07, "asymmetry": 0.0, "isotope": "155Gd", "quadrupole_coupling_size_MHz": 125, "highest_NQR_line_MHz": 62.5}, "Pd": {"Vzz_1e21_V_per_m2": null}, "O1": {"Vzz_1e21_V_per_m2": -0.47, "asymmetry": 0.0, "Vzz_axis": "along c", "isotope": "17O", "quadrupole_coupling_size_MHz": 0.293, "highest_NQR_line_MHz": 0.088}, "O2": {"Vzz_1e21_V_per_m2": -7.97, "asymmetry": 0.93, "Vzz_axis": "at 87° to its shortest bond (to Pd)", "isotope": "17O", "quadrupole_coupling_size_MHz": 4.94, "highest_NQR_line_MHz": 1.32}}}, "structure": {"cell": {"a": 6.472, "c": 5.507}, "sites": [["Gd", "4j", 0.1046, 0.2583, 0], ["Pd", "4j", 0.4043, 0.6997, 0], ["O", "2e", 0, 0, 0.25], ["O", "8k", 0.1919, 0.6029, 0.2417]], "relaxed_in": "r²SCAN", "starting_structure": "a guess, made by putting other elements into another crystal's structure, and relaxing or resizing it with learned potentials"}, "ground_state": {"method": "r²SCAN", "program": "dft", "energy_above_hull_meV_per_atom": 0, "magnetic_order": "antiferromagnetic"}, "notes_on_the_results": {"notes": ["In 10²¹ V/m², Vzz comes out as −9.73 (asymmetry 0.26) at Pd. That isn't given as a value, since it's what is left of large parts that cancel, on which our codes have disagreed.", "By Löwdin's projections, O1's p orbital along the axis of Vzz holds 1.65 electrons, and the two across it 1.65 each on average; O2's p orbital along the axis of Vzz holds 1.76 electrons, and the two across it 1.59 each on average. These counts move charge from anions to cations, so they compare only between sites with like neighbours, and to about 0.03 electron. In our tests an imbalance of under 0.2 electron followed the gradient poorly.", "Where the asymmetry is near 1, Vzz's sign and axis say little."]}, "run_times": {"this_property": ["r²SCAN single point with electric field gradients (18 atoms, 160 k-points, spin-polarised): 46 s on 16 vCPUs (Intel Xeon).", "r²SCAN single point (18 atoms, 160 k-points, spin-polarised): 60 s on 16 vCPUs (Intel Xeon).", "Together these used 28 vCPU-minutes."]}}